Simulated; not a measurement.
{"formula": "YScO3", "space_group": "Ibca", "property": "point defect", "of": {"defect": "interstitial H"}, "method": {"name": "DD-RSH-CAM supercell at one k-point, with the atoms relaxed from where r²SCAN left them after a search in PBEsol, and corrected for its size, with r²SCAN's changes of energy in a larger supercell of 160 atoms", "program": "VASP 6.6.1, with our DFT code for the band gap and the permittivities, and pydefect 0.10.1 for the correction", "known_error": "Hydrogen's levels were 0.13 eV from measured ones on average in eight semiconductors, though in wide gaps it came out deep where a shallow state is also seen; those tests had no larger supercell and no relaxation in the hybrid."}, "notes": ["Charges from +1 to −1 were calculated, in a supercell of 80 atoms whose images lie 10.2 Å apart. There, at one mean-value k-point, away from Γ, VASP relaxed 23 defect structures with PBEsol, and then, with r²SCAN, the best at each charge that the defect held. A relaxation stops, often at its first step in the second functional, once it is predicted to gain under 4 meV more in the first or 8 meV in the second, and that gain is counted. One that runs out of steps may have up to 50 meV left. The size correction (after Kumagai and Oba) uses a static permittivity of 14.6 to 17.7 by axis.", "Only its likeliest places were calculated, so a lower one may have been missed. Only the nearest neighbours are listed, so longer bonds may be left out.", "In our tests on nine oxides of Zn, Cd or main-group metals, DD-RSH-CAM's gap was always wider than the measured one, by 0.7 eV on average. So this gap may be too wide, and levels may lie nearer one edge or both than is given.", "The remaining notes are on the crystal's structure and ground state.", "The gap in r²SCAN is typically 20 to 30% too narrow, by our tests."], "caution": "The crystal's structure or ground state is in some doubt; see the notes after the results.", "values": {"host_band_gap_eV": 6.94, "stable_charges": [1, -1], "transition_levels": [{"charges": "+1/-1", "above_valence_band_eV": 4.72, "below_conduction_band_eV": 2.22}]}, "structure": {"cell": {"a": 10.187, "b": 10.213, "c": 10.293}, "sites": [["Y", "8d", 0.25, 0.0322, 0], ["Y", "8e", 0, 0.25, 0.0361], ["Sc", "8b", 0.25, 0.25, 0.25], ["Sc", "8c", 0.4626, 0, 0.25], ["O", "16f", 0.1098, 0.1505, 0.8744], ["O", "16f", 0.1163, 0.1082, 0.1616], ["O", "16f", 0.1577, 0.1224, 0.6182]], "relaxed_in": "r²SCAN", "starting_structure": "an ordered model of a disordered alloy, made by putting other elements into a structure from the Materials Project or the Crystallography Open Database and relaxing it with the learned potential PET-OMat"}, "ground_state": {"method": "r²SCAN", "program": "our DFT code", "energy_above_hull_meV_per_atom": 38, "magnetic_order": "none"}, "notes_on_the_results": {"notes": ["VASP then relaxed the perfect cell and four of the defect's structures in DD-RSH-CAM, on the same lattice. The perfect cell's atoms moved by up to 0.02 Å, which gained 0.06 eV, and the defect's structures were given the same moves beforehand. The valence-band top is the perfect cell's highest level, moved by r²SCAN's step from its k-point to the true top. The gap of 6.94 eV is DD-RSH-CAM's by our DFT code on r²SCAN's structure, plus the 0.01 eV by which relaxing widened it at the cell's k-point. DD-RSH-CAM's share of exact exchange falls from 100% at short range to 25% at long range, which is the inverse of the crystal's electronic permittivity, and is half way between at 0.3 Å.", "With r²SCAN, VASP also relaxed the states that are stable or nearly so in a larger supercell, of 160 atoms whose images lie 14.4 Å apart, and corrected them likewise. That changed their energies by +0.01 eV at +1, +0.01 eV at 0 and −0.02 eV at −1. DD-RSH-CAM wasn't run in that cell, and its energies at those charges are given the same changes.", "As the Fermi level rises through the gap, the defect's charge goes from +1 to −1. (+1/−1) lies 4.72 eV above the valence-band top and 2.22 eV below the conduction-band bottom. It takes more than one electron at once (negative U), and there the charge 0 lies 1.35 eV higher.", "Counting from the valence-band top, the study from r²SCAN's energies, in HSE06's gap of 5.6 eV, has (+1/−1) at 3.58 eV. That puts (+1/−1) 2.03 eV below HSE06's conduction-band bottom.", "At a charge of +1, it has 1 O at 0.99 Å. At a charge of −1, it has 1 Sc at 2.06 Å, 2 Y at 2.15 to 2.17 Å and 3 O at 2.31 to 2.47 Å.", "The defect's own relaxation in DD-RSH-CAM gained 0.05 eV at +1, 0.05 eV at 0 and 0.03 eV at −1.", "From H₂ gas at 1000 K and 1 bar, whatever else that would form, H⁺ costs −3.43 eV with the Fermi level at the valence-band top.", "The remaining notes are on the crystal's structure and ground state.", "Another structure of this formula, one from the Materials Project in space group Pnma, lies 23 meV per atom below the crystal."]}, "run_times": {"this_property": ["Our DFT code, r²SCAN DFPT permittivity and Born charges with their ground state (40 atoms, 3×3×3 k-mesh, further k-points of its own for the field's response): 41 s on 16 vCPUs (AMD EPYC).", "Our DFT code, RPA@r²SCAN dielectric matrix at one q-point with its ground state (40 atoms, 1 k-point, 2,234 empty bands, 100 eV screening cutoff): 60 s on 16 vCPUs (AMD EPYC).", "Our DFT code, DD-RSH-CAM single point (40 atoms, 16 k-points): 99 s on 16 vCPUs (AMD EPYC).", "Our DFT code, DD-RSH-CAM's screened stand-in single point with band energies (40 atoms, 16 k-points, bands at 5 k-points): 3.8 min on 16 vCPUs (AMD EPYC).", "Our DFT code, r²SCAN single point (40 atoms, 3×3×3 k-mesh): 17 s on 4 vCPUs (AMD EPYC).", "Our DFT code, HSE06 single point with band energies (40 atoms, 16 k-points, bands at 5 k-points): 5.4 min on 16 vCPUs (Intel Xeon).", "Our DFT code, r²SCAN single point with band energies (40 atoms, 32 k-points, bands at 4 k-points): 28 s on 4 vCPUs (Intel Xeon 6975P-C).", "Our DFT code, r²SCAN DFPT Γ-point phonons, permittivity and Born charges with their ground state (40 atoms, 3×3×3 k-mesh, further k-points of its own for the field's response): 7 s on one H100 GPU.", "pydefect, finite-size charge corrections, 34 runs: 2 to 5 s each on 4 vCPUs (AMD EPYC), summing to 94 s.", "Its runs, timed or not, include those on the perfect crystal, and the semilocal search for the defect's structures."]}}